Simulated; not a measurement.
{"material": "GaN with Ca on 8.33% of the cation sites and Zr on 8.33% of the cation sites, as a (0001) film at 0% biaxial strain", "series": ["GaN with 4 X on cation sites and 4 Zr on cation sites, in a cell of 48 formula units, as a film at 0% strain: the element X changes", "GaN with 4 Ca on cation sites and 4 X on cation sites, in a cell of 48 formula units, as a film at 0% strain: the element X changes", "GaN with n Ca on cation sites and n Zr on cation sites, in a cell of 48 formula units, as a film at 0% strain: the number n changes", "GaN with 4 Ca on cation sites and 4 Zr on cation sites, in a cell of 48 formula units, as a film: the strain changes"], "method": "Plane-wave PAW DFT in our DFT code, with static nuclei, in a neutral periodic cell of 48 formula units, Ga40Ca4Zr4N48. Structures were searched with the learned potential PET-MAD, which also proposed the steps, and relaxed on r²SCAN+rVV10's forces at the k-point (¼, ¼, ¼). Values in r²SCAN, PBEsol and LDA are each relaxed again in that functional, on its own lattice, and HSE06's are single points on the r²SCAN+rVV10 structures. Energies, gaps and charges are taken on four k-points that include Γ, after a search for lower electronic states, which also tries spin in the main method, and in the others if the gap is narrow. A gap is between the last filled and the first empty level there, a defect's included. The smooth cutoff is centred at 570 eV, or 510 eV in HSE06. The film is a bulk cell with no surfaces, whose plane is held at this strain from the same composition's stress-free wurtzite phase (positive is tensile). Its height is free. The cations are in one fixed quasi-random arrangement. Coordinations are Hoppe's effective ones, with their weighted bond lengths. The dopants' and vacancies' sites aren't searched again in the reversed state, so it can differ in energy. Uniform reversal is a climbing elastic band on which the columns of atoms along c are held in step. The atoms are otherwise free. A barrier is its top over the starting state. That top wasn't tested for a second unstable direction, so a lower way may lie beside it. The polarisation is half the charge that a reversal moves along c, by Berry phases. Those phases, and the images' and the reversed state's energies, are at (¼, ¼, ¼). The steepest slope is the field along c at which the band's own path would run downhill throughout. Nothing is relaxed in a field, so it only estimates the intrinsic coercive field. Real films switch by nuclei and moving walls, at lower fields. The free path holds no atoms, and its barrier depends on the cell's size. It was searched with PET-MAD, on which its way between the saddles rests. The other methods have only the saddle that is highest in the main one.", "known_errors": ["The checks against measurements give mean differences, for r²SCAN+rVV10 unless another method is named. Our marks were set beforehand. A value's is in brackets, and changes between compositions or stresses have to be within 50% of their size, with 80% going the right way.", "The polarisation, against the remanent one of AlScN, AlBN, AlYN, AlGdN, GaScN and ZnMgO films: 7% off on 15 values (mark 10%); the changes are 37% off; 6 of 6 go the right way. This met our marks.", "The steepest slope of a uniform reversal's energy against its polarisation, in stress-free cells, against alloy films' coercive fields: 4.0 times as large on 9 values (mark 50%). This missed our marks. In clamped AlScN it's 6 times. Films switch by nuclei and moving walls.", "That slope's relative changes, against those of coercive fields: the changes are 39% off; 12 of 14 go the right way. This met our marks.", "Barriers have no measured values. Other dopants weren't checked, nor the effects of vacancies.", "VASP's r²SCAN+rVV10 differs by 1% on 6 barriers (of 228 meV per formula unit on average).", "In undoped crystals, on 24 barriers (of 409 meV per formula unit on average), the differences from the RPA are 3% for r²SCAN+rVV10, 4% for r²SCAN, 8% for PBEsol, 4% for LDA and 2% for HSE06.", "The free path is searched twice, the second time harder, and the lower sound one is kept. ", "Our DFT code warns that the Berry phases' mesh is coarse, but 2×2×4 k-points changed 7 polarisations by 0.2% at most.", "Another quasi-random arrangement of the dopants changed 12 uniform barriers by 4% on average, and 19 meV per formula unit at most."], "starting_state": {"r²SCAN+rVV10": {"a_A": 3.266, "c_A": 5.227, "c_over_a": 1.601, "mean_u": 0.3818, "least_and_most_buckling_of_a_column_A": [0.33, 0.71], "volume_per_cation_site_A3": 24.14, "by_element": {"Ga": {"coordination": 3.9, "bond_A": 1.954, "bader_charge_e": 1.65}, "Ca": {"coordination": 4.0, "bond_A": 2.266, "bader_charge_e": 1.46}, "Zr": {"coordination": 4.1, "bond_A": 2.075, "bader_charge_e": 2.31}, "N": {"coordination": 3.8, "bond_A": 1.97, "bader_charge_e": -1.69}}, "mean_stress_in_the_plane_GPa": 0.0}, "gap_eV": {"r²SCAN+rVV10": 2.07, "HSE06": 2.95}}, "uniform_reversal": {"by the layered hexagonal structure": {"motion": "Each buckled layer flattens, and buckles the other way.", "barrier_meV_per_formula_unit": {"r²SCAN+rVV10": 435.0, "r²SCAN": 431.5, "PBEsol": 409.8, "LDA": 427.2, "HSE06": 439.2}, "polarisation_uC_per_cm2": {"r²SCAN+rVV10": 123.1, "r²SCAN": 122.7, "PBEsol": 123.0, "LDA": 125.2}, "steepest_slope_as_a_field_there_and_back_MV_per_cm": {"r²SCAN+rVV10": [34.9, 34.0], "r²SCAN": [34.9, 34.0], "PBEsol": [32.9, 32.0], "LDA": [34.7, 33.7]}, "reversed_state's_energy_meV_per_formula_unit": {"r²SCAN+rVV10": 13.3, "r²SCAN": 13.1, "PBEsol": 12.5, "LDA": 13.0}, "r²SCAN+rVV10": {"anions'_mean_travel_against_the_cations_A": 1.236, "effective_charge_of_an_anion_over_that_travel_e": -3.0, "images": {"charge_switched_uC_per_cm2": [0.0, 3.3, 13.5, 33.1, 59.0, 89.7, 122.9, 154.2, 184.0, 210.5, 231.6, 242.4, 246.3], "energy_meV_per_formula_unit": [0.0, 7.5, 41.6, 130.0, 264.1, 386.4, 435.1, 392.1, 279.4, 146.6, 54.5, 20.5, 13.3], "largest_force_left_eV_per_A": 0.07}}, "top": {"r²SCAN+rVV10": {"a_A": 3.266, "c_A": 5.012, "c_over_a": 1.535, "mean_u": 0.5004, "least_and_most_buckling_of_a_column_A": [-0.02, 0.0], "volume_per_cation_site_A3": 23.15, "by_element": {"Ga": {"coordination": 3.1, "bond_A": 1.866, "bader_charge_e": 1.67}, "Ca": {"coordination": 4.2, "bond_A": 2.198, "bader_charge_e": 1.4}, "Zr": {"coordination": 4.0, "bond_A": 2.053, "bader_charge_e": 2.33}, "N": {"coordination": 3.0, "bond_A": 1.887, "bader_charge_e": -1.71}}, "mean_stress_in_the_plane_GPa": -17.1}, "gap_eV": {"r²SCAN+rVV10": 1.94, "HSE06": 2.73}}}}, "lowest_free_path_found": {"search": "PET-MAD relaxed 10 paths, towards 1 reversed state. The one that was kept, by its r²SCAN+rVV10 top, began as the route by the layered hexagonal structure, taken by single columns. It has 17 high summits in PET-MAD, of which r²SCAN+rVV10 refined 1.", "barrier_meV_per_formula_unit": {"r²SCAN+rVV10": 93.8, "r²SCAN": 88.6, "PBEsol": 86.8, "LDA": 92.8, "HSE06": 86.4}, "r²SCAN+rVV10": {"barrier_eV_per_cell": 4.5, "barrier_over_the_lowest_uniform_one": 0.22, "columns_at_the_top": {"under a fifth of the way": 9, "on their way": 1, "over four fifths of the way": 14}}, "top": {"r²SCAN+rVV10": {"a_A": 3.266, "c_A": 5.301, "c_over_a": 1.623, "mean_u": 0.5214, "least_and_most_buckling_of_a_column_A": [-0.75, 0.72], "volume_per_cation_site_A3": 24.48, "by_element": {"Ga": {"coordination": 3.9, "bond_A": 1.946, "bader_charge_e": 1.65}, "Ca": {"coordination": 4.0, "bond_A": 2.267, "bader_charge_e": 1.46}, "Zr": {"coordination": 4.0, "bond_A": 2.072, "bader_charge_e": 2.31}, "N": {"coordination": 3.7, "bond_A": 1.962, "bader_charge_e": -1.69}}, "mean_stress_in_the_plane_GPa": -1.7}, "gap_eV": {"r²SCAN+rVV10": 2.04, "HSE06": 2.86}}}, "changes": {"from": "GaN with Ca on 8.33% of the cation sites and Zr on 8.33% of the cation sites, stress-free", "the barrier to uniform reversal by the layered hexagonal structure, in meV per formula unit": {"r²SCAN+rVV10": 95.0, "r²SCAN": 83.2, "PBEsol": 93.8, "LDA": 102.4, "HSE06": 93.7, "methods_agree_on_the_sign": "yes"}, "the barrier on the lowest free path found, in meV per formula unit": {"r²SCAN+rVV10": 1.5, "r²SCAN": 1.1, "PBEsol": 1.2, "LDA": 1.5, "HSE06": 2.2, "methods_agree_on_the_sign": "too close to tell"}, "the polarisation that reverses by the layered hexagonal structure, in μC/cm²": {"r²SCAN+rVV10": 0.1, "r²SCAN": 0.1, "PBEsol": 0.1, "LDA": 0.1, "methods_agree_on_the_sign": "too close to tell"}}, "r²SCAN+rVV10_structure_at_the_top_by_the_layered_hexagonal_structure": {"cell_A": [[9.798, 0.0, 0.0], [0.0, 11.314, 0.0], [0.0, 0.0, 10.025]], "fractional_positions": {"Ga": "0.0071 0.9997 0.9751; 0.1679 0.2446 0.9767; 0.9994 0.1629 0.2127; 0.1655 0.4115 0.2170; 0.9891 0.9991 0.4661; 0.1539 0.2483 0.4651; 0.9950 0.1668 0.7290; 0.1572 0.4042 0.7180; 0.0067 0.5001 0.9691; 0.1657 0.7584 0.9455; 0.0064 0.6728 0.2153; 0.1646 0.9219 0.2436; 0.9915 0.5016 0.4725; 0.1608 0.7485 0.4940; 0.9989 0.6641 0.7254; 0.1579 0.9256 0.6985; 0.3268 0.9992 0.9686; 0.4921 0.2516 0.9513; 0.3326 0.1705 0.2322; 0.4958 0.4052 0.2179; 0.5093 0.2485 0.4915; 0.3259 0.1614 0.7099; 0.3286 0.4951 0.9542; 0.4999 0.7467 0.9435; 0.4975 0.9287 0.2254; 0.5086 0.7488 0.4979; 0.5040 0.9242 0.7147; 0.8363 0.2569 0.9654; 0.6625 0.1647 0.1971; 0.6742 0.9993 0.4731; 0.8292 0.2453 0.4749; 0.6706 0.1621 0.7432; 0.8420 0.4170 0.7231; 0.6681 0.5025 0.9529; 0.8415 0.7447 0.9657; 0.8365 0.9207 0.1984; 0.6748 0.5017 0.4916; 0.8378 0.7546 0.4764; 0.6844 0.6762 0.7205; 0.8383 0.9193 0.7425", "Ca": "0.3361 0.0059 0.4710; 0.5087 0.4125 0.7254; 0.3322 0.6680 0.7248; 0.6603 0.9979 0.9698", "Zr": "0.3298 0.6676 0.2116; 0.3288 0.4885 0.4758; 0.8335 0.4146 0.2198; 0.6672 0.6727 0.2228", "N": "0.0003 0.0018 0.2193; 0.1624 0.2470 0.2101; 0.9941 0.1637 0.4718; 0.1425 0.4103 0.4538; 0.9959 0.0057 0.7222; 0.1612 0.2435 0.7317; 0.9966 0.1671 0.9702; 0.1681 0.4125 0.9821; 0.0104 0.5089 0.2141; 0.1624 0.7594 0.2192; 0.9970 0.6632 0.4760; 0.1453 0.9084 0.4647; 0.0033 0.4980 0.7275; 0.1469 0.7638 0.7213; 0.0074 0.6636 0.9648; 0.1664 0.9178 0.9784; 0.3304 0.0052 0.2262; 0.4998 0.2450 0.2181; 0.3309 0.1996 0.4683; 0.5186 0.4141 0.4773; 0.3277 0.9968 0.7131; 0.4983 0.2246 0.7249; 0.3328 0.1643 0.9742; 0.4972 0.4212 0.9654; 0.3330 0.4870 0.2438; 0.4965 0.7662 0.2222; 0.3347 0.6729 0.4628; 0.5216 0.9082 0.4867; 0.3116 0.4846 0.6870; 0.5251 0.7565 0.7202; 0.3298 0.6607 0.9770; 0.4744 0.9037 0.9535; 0.6674 0.0003 0.2161; 0.8323 0.2395 0.2190; 0.6679 0.1631 0.4698; 0.8317 0.4134 0.4553; 0.6756 0.9999 0.7272; 0.8315 0.2547 0.7226; 0.6666 0.1905 0.9705; 0.8367 0.4231 0.9881; 0.6520 0.4953 0.2149; 0.8459 0.7558 0.2203; 0.6734 0.6641 0.4557; 0.8320 0.9147 0.4635; 0.6951 0.5156 0.7295; 0.8434 0.7562 0.7223; 0.6682 0.6682 0.9875; 0.8533 0.9056 0.9775"}}, "run_times": ["one route's r²SCAN+rVV10 relaxations and elastic bands in our DFT code, with starts and steps from PET-MAD (96 atoms): 960 s on 8 vCPUs (AMD EPYC 9755).", "a search for paths with PET-MAD, and its r²SCAN+rVV10 saddles in our DFT code, 2 runs (96 atoms): 3,262 to 6,968 s each on 16 vCPUs (AMD EPYC 9755, Intel Xeon Platinum 8124M).", "r²SCAN+rVV10 single points in our DFT code, with a search for lower electronic states and Bader charges (96 atoms): 671 s on 8 vCPUs (AMD EPYC 9755).", "the phases, bands and saddle relaxed again in r²SCAN, in our DFT code, with steps from PET-MAD (96 atoms): 959 s on 8 vCPUs (AMD EPYC 9755).", "r²SCAN single points in our DFT code, with a search for lower electronic states (96 atoms): 320 s on 8 vCPUs (AMD EPYC 9755).", "the phases, bands and saddle relaxed again in PBEsol, in our DFT code, with steps from PET-MAD (96 atoms): 439 s on 8 vCPUs (AMD EPYC 9755).", "PBEsol single points in our DFT code, with a search for lower electronic states (96 atoms): 75 s on 8 vCPUs (AMD EPYC 9755).", "the phases, bands and saddle relaxed again in LDA, in our DFT code, with steps from PET-MAD (96 atoms): 655 s on 8 vCPUs (AMD EPYC 9755).", "LDA single points in our DFT code, with a search for lower electronic states (96 atoms): 222 s on 8 vCPUs (AMD EPYC 9755).", "HSE06 single points in our DFT code, with a search for lower electronic states (96 atoms): 31 s on one H100.", "r²SCAN+rVV10 single points in our DFT code, with a search for lower electronic states and Berry phases (96 atoms): 691 s on 8 vCPUs (Intel Xeon 6975P-C).", "r²SCAN single points in our DFT code, with a search for lower electronic states and Berry phases (96 atoms): 703 s on 8 vCPUs (AMD EPYC 9755).", "PBEsol single points in our DFT code, with a search for lower electronic states and Berry phases (96 atoms): 200 s on 8 vCPUs (AMD EPYC 9755).", "LDA single points in our DFT code, with a search for lower electronic states and Berry phases (96 atoms): 171 s on 8 vCPUs (AMD EPYC 9755)."]}